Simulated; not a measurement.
{"material": "amorphous Hf₀.₉Al₀.₁O₁.₉₅ on InAlAs₂", "family": "amorphous insulators on silicon, germanium and other cubic channels", "design": {"channel": "InAlAs2", "host": "Hf", "guest": "Al", "share": 0.1, "nitrogen": 0}, "what": "one periodic stack of amorphous Hf₀.₉Al₀.₁O₁.₉₅ and InAlAs₂(001), with two interfaces", "formula": "Al28Hf40In24As40O98", "method": "A stack is periodic, with two abrupt interfaces on InAlAs₂(001), and has no native oxide, interlayer, hydrogen or fixed charge. Both of the channel's faces end in Al and In. The insulator has just enough extra anions to take the electrons of the faces' cut bonds. The channel is an unstrained, ordered cell of eight atoms, and not a random alloy. The insulator was melted and quenched between the faces by the learned potential PET-MAD, with every mass set to 25 u, under restraints that keep the channel whole, its back bonds free of anions, the anions apart and the film unpolarised. Then r²SCAN relaxed it for up to about eight steps at one k-point, with the channel's inner planes held, and lined up the two sides by the potentials at their atoms. The insulator's edges are medians over 6 cells of the glass alone, which PET-MAD quenched and r²SCAN relaxed. They are from PBE0 with 1/ε∞ of exact exchange, in one snapshot of PET-MAD's zero-point and 300 K vibrations. The channel's edges are HSE06's at r²SCAN's lattice, with the valence edge raised as spin–orbit coupling raises r²SCAN's. The code is our DFT code, but for the channel's lattice and spin–orbit shift and the glass's ε∞, which are VASP's.", "check_against_measurements": {"summary": "This method failed its check, against internal photoemission from one group on 12 channels and photoemission from seven groups on silicon. Between channels, a change in the insulator's conduction edge over the channel's valence edge was 0.68 eV off (root mean square), where 0.5 was allowed and predicting no change gives 0.70. A change of insulator was 0.69 eV off for electrons, against 0.64, and 0.87 for holes, against 0.92. Without silica, both were about twice as far off as predicting no change. Against internal photoemission, the conduction edges of insulators other than silica lay 0.5 eV too low on silicon, on average, and 0.5 eV too high on germanium. Barriers for holes were 0.7 eV too high on average, and Al₂O₃'s and HfO₂'s on silicon 0.9 to 2.3 eV too high. Nine of the alloy channels weren't compared, SiGe among them. The channel's gap, which the barrier for electrons subtracts, is unchecked, as are the density, the permittivity and the bonds.", "properties": {}}, "caveats": ["The potential feels no long-range field, and it sets where the ions near the interface end up, and so the interface's dipole. Melting eight pairs again in r²SCAN moved their mean barriers by up to 0.7 eV, and the standard errors leave that out.", "A stack has a gap if r²SCAN gives it over 0.3 eV at its one k-point. The others are averaged in, and the mean is unsound if they are the majority.", "By our own rule, a cell is partly crystallised if its cations' strongest Bragg peak is over half a perfect crystal's. Glassy ones have 0.15 to 0.4 of it, and some lie between.", "The hybrid's gaps of these glasses can miss those of real films by about 2 eV either way. Silica's is 9.9 eV against a measured 8.9 (Afanas'ev and Stesmans, 2000)."], "this_stack": {"electron_barrier_ev": 2.139, "hole_barrier_ev": 2.567, "r2scan_gap_at_one_k_point_ev": 1.616}, "mean_of_all_stacks": {"electron_barrier_ev": 1.857, "hole_barrier_ev": 2.849, "percent_with_a_gap": 100.0}, "partly_crystallised": false, "strongest_bragg_peak_of_the_cations": 0.244, "mean_atom_of_the_channel_faces": {"bonds_to_insulator_anions": 1.938, "bonds_to_insulator_cations": 0.188, "bonds_along_the_face": 0.0, "share_with_under_four_bonds": 0.062}, "largest_force_left_ev_angstrom": 0.114, "quench_ps": 13.8, "structure_from_learned_potential": {"lattice_angstrom": [[11.771, 0.0, 0.0], [0.0, 11.771, 0.0], [0.0, 0.0, 30.117]], "sites_fractional": [["Al", 0.9974, 0.9586, 0.4897], ["In", 0.2687, 0.2909, 0.4928], ["Al", 0.9959, 0.5187, 0.4981], ["In", 0.3179, 0.7738, 0.4987], ["Al", 0.4959, 0.0143, 0.4864], ["In", 0.7186, 0.1909, 0.4791], ["Al", 0.5166, 0.4768, 0.4934], ["In", 0.7624, 0.7625, 0.4902], ["As", 0.1098, 0.3881, 0.4452], ["As", 0.3786, 0.1408, 0.4412], ["As", 0.1371, 0.8566, 0.445], ["As", 0.4083, 0.6221, 0.4446], ["As", 0.618, 0.3595, 0.438], ["As", 0.9011, 0.1122, 0.4423], ["As", 0.6127, 0.8766, 0.4416], ["As", 0.8899, 0.6328, 0.4405], ["Al", 0.0046, 0.2559, 0.3934], ["In", 0.2487, 0.0008, 0.3935], ["Al", 0.0071, 0.7516, 0.3921], ["In", 0.253, 0.5065, 0.3949], ["Al", 0.4967, 0.2484, 0.389], ["In", 0.7516, 0.9978, 0.391], ["Al", 0.5036, 0.7502, 0.3914], ["In", 0.7549, 0.5021, 0.3931], ["As", 0.1142, 0.125, 0.342], ["As", 0.3858, 0.375, 0.342], ["As", 0.1142, 0.625, 0.342], ["As", 0.3858, 0.875, 0.342], ["As", 0.6142, 0.125, 0.342], ["As", 0.8858, 0.375, 0.342], ["As", 0.6142, 0.625, 0.342], ["As", 0.8858, 0.875, 0.342], ["Al", 0.0, 0.0, 0.2931], ["In", 0.25, 0.25, 0.2931], ["Al", 0.0, 0.5, 0.2931], ["In", 0.25, 0.75, 0.2931], ["Al", 0.5, 0.0, 0.2931], ["In", 0.75, 0.25, 0.2931], ["Al", 0.5, 0.5, 0.2931], ["In", 0.75, 0.75, 0.2931], ["As", 0.1142, 0.375, 0.2443], ["As", 0.3858, 0.125, 0.2443], ["As", 0.1142, 0.875, 0.2443], ["As", 0.3858, 0.625, 0.2443], ["As", 0.6142, 0.375, 0.2443], ["As", 0.8858, 0.125, 0.2443], ["As", 0.6142, 0.875, 0.2443], ["As", 0.8858, 0.625, 0.2443], ["Al", 0.0, 0.25, 0.1954], ["In", 0.25, 0.0, 0.1954], ["Al", 0.0, 0.75, 0.1954], ["In", 0.25, 0.5, 0.1954], ["Al", 0.5, 0.25, 0.1954], ["In", 0.75, 0.0, 0.1954], ["Al", 0.5, 0.75, 0.1954], ["In", 0.75, 0.5, 0.1954], ["As", 0.1142, 0.125, 0.1466], ["As", 0.3858, 0.375, 0.1466], ["As", 0.1142, 0.625, 0.1466], ["As", 0.3858, 0.875, 0.1466], ["As", 0.6142, 0.125, 0.1466], ["As", 0.8858, 0.375, 0.1466], ["As", 0.6142, 0.625, 0.1466], ["As", 0.8858, 0.875, 0.1466], ["Al", 0.9923, 0.0076, 0.0973], ["In", 0.2571, 0.2426, 0.0999], ["Al", 0.9903, 0.5074, 0.0998], ["In", 0.2345, 0.7657, 0.0968], ["Al", 0.4948, 0.0041, 0.0931], ["In", 0.7425, 0.2535, 0.0945], ["Al", 0.4976, 0.5024, 0.1001], ["In", 0.7361, 0.7608, 0.0962], ["As", 0.1191, 0.3816, 0.0603], ["As", 0.3751, 0.1308, 0.0418], ["As", 0.0977, 0.8892, 0.0451], ["As", 0.381, 0.6331, 0.0565], ["As", 0.5923, 0.377, 0.0478], ["As", 0.8798, 0.1265, 0.0448], ["As", 0.6004, 0.8767, 0.0401], ["As", 0.8658, 0.6222, 0.0496], ["Al", 0.0196, 0.2619, 0.009], ["In", 0.2137, 0.034, 0.9907], ["Al", 0.9649, 0.7603, 0.0026], ["In", 0.2676, 0.4877, 0.0126], ["Al", 0.4611, 0.285, 0.9909], ["In", 0.7702, 0.9717, 0.9935], ["Al", 0.4738, 0.7317, 0.9958], ["In", 0.7064, 0.5227, 0.0012], ["O", 0.196, 0.9169, 0.9336], ["O", 0.6194, 0.987, 0.8142], ["O", 0.255, 0.314, 0.7364], ["O", 0.0997, 0.1742, 0.9722], ["Al", 0.625, 0.035, 0.5742], ["O", 0.5038, 0.3444, 0.6045], ["O", 0.9651, 0.0456, 0.9152], ["Hf", 0.9235, 0.9319, 0.5775], ["O", 0.1104, 0.8608, 0.8158], ["O", 0.3959, 0.7703, 0.7908], ["O", 0.5095, 0.6999, 0.8622], ["O", 0.4075, 0.2068, 0.7898], ["Al", 0.4337, 0.9017, 0.5778], ["O", 0.9182, 0.5491, 0.6047], ["O", 0.3725, 0.7594, 0.5644], ["Hf", 0.3612, 0.6754, 0.6245], ["Hf", 0.5097, 0.6946, 0.7432], ["Hf", 0.341, 0.4092, 0.5835], ["O", 0.3651, 0.7741, 0.9586], ["O", 0.1247, 0.1398, 0.8695], ["O", 0.7496, 0.6926, 0.5574], ["Hf", 0.9242, 0.7833, 0.6675], ["Hf", 0.0903, 0.9647, 0.875], ["O", 0.8231, 0.4316, 0.6933], ["O", 0.5465, 0.8583, 0.7114], ["O", 0.2885, 0.4666, 0.8349], ["Hf", 0.1641, 0.6827, 0.7132], ["O", 0.4069, 0.9305, 0.5183], ["Hf", 0.734, 0.3412, 0.8922], ["Hf", 0.0149, 0.1814, 0.8035], ["O", 0.1853, 0.101, 0.6925], ["Hf", 0.7404, 0.2685, 0.7249], ["O", 0.0254, 0.7439, 0.7534], ["Hf", 0.0312, 0.5112, 0.9376], ["O", 0.0445, 0.2841, 0.6749], ["O", 0.2141, 0.6338, 0.7882], ["O", 0.4012, 0.0344, 0.9452], ["Hf", 0.5484, 0.0927, 0.917], ["O", 0.0609, 0.6755, 0.9735], ["O", 0.6091, 0.3189, 0.6857], ["O", 0.6298, 0.7763, 0.7847], ["Hf", 0.2778, 0.8931, 0.7927], ["Hf", 0.0879, 0.619, 0.6013], ["O", 0.1862, 0.5094, 0.7166], ["Al", 0.7575, 0.5631, 0.7092], ["Hf", 0.8094, 0.1618, 0.6179], ["Hf", 0.6361, 0.4756, 0.8008], ["O", 0.317, 0.2667, 0.8897], ["O", 0.7816, 0.0442, 0.569], ["O", 0.235, 0.3006, 0.5586], ["O", 0.5513, 0.2351, 0.9504], ["Al", 0.8881, 0.4394, 0.7937], ["O", 0.7828, 0.8963, 0.8727], ["Hf", 0.8231, 0.0667, 0.8811], ["Hf", 0.3698, 0.8946, 0.9097], ["O", 0.0191, 0.645, 0.6764], ["Hf", 0.0213, 0.1038, 0.6841], ["O", 0.6605, 0.117, 0.7479], ["O", 0.0011, 0.7891, 0.6061], ["O", 0.8992, 0.7072, 0.8369], ["O", 0.6043, 0.5581, 0.7145], ["O", 0.4193, 0.0888, 0.6853], ["O", 0.387, 0.9908, 0.7585], ["O", 0.6405, 0.1358, 0.6214], ["O", 0.2014, 0.0871, 0.787], ["Hf", 0.5575, 0.4616, 0.6523], ["Hf", 0.014, 0.2308, 0.9142], ["O", 0.8632, 0.8269, 0.9684], ["O", 0.0687, 0.6015, 0.536], ["O", 0.0347, 0.8102, 0.8986], ["O", 0.6917, 0.521, 0.6214], ["O", 0.5906, 0.445, 0.8627], ["Hf", 0.4707, 0.1833, 0.6327], ["O", 0.3184, 0.2832, 0.6414], ["Hf", 0.66, 0.9365, 0.7529], ["O", 0.4645, 0.1128, 0.8595], ["O", 0.9816, 0.3691, 0.9708], ["O", 0.356, 0.3761, 0.9703], ["Hf", 0.1865, 0.4443, 0.7815], ["O", 0.8365, 0.1757, 0.684], ["Hf", 0.5711, 0.5802, 0.9072], ["O", 0.5923, 0.8844, 0.584], ["O", 0.9549, 0.066, 0.6232], ["O", 0.2275, 0.8537, 0.7296], ["Hf", 0.6793, 0.7473, 0.6149], ["Hf", 0.8647, 0.7459, 0.9001], ["Hf", 0.3632, 0.6304, 0.8353], ["O", 0.7104, 0.0435, 0.9342], ["O", 0.1273, 0.3029, 0.8077], ["O", 0.6875, 0.4608, 0.9369], ["O", 0.6283, 0.5089, 0.5271], ["O", 0.7999, 0.4277, 0.8416], ["O", 0.6993, 0.6962, 0.892], ["Hf", 0.3061, 0.145, 0.7357], ["Hf", 0.3812, 0.9001, 0.696], ["O", 0.1029, 0.3795, 0.9005], ["Hf", 0.1756, 0.7246, 0.9259], ["O", 0.2028, 0.7048, 0.6474], ["O", 0.5351, 0.6775, 0.633], ["O", 0.8479, 0.319, 0.6019], ["O", 0.8027, 0.8652, 0.6286], ["Hf", 0.2802, 0.4218, 0.9032], ["O", 0.8769, 0.4506, 0.5185], ["O", 0.3913, 0.5046, 0.6468], ["O", 0.1076, 0.6102, 0.8816], ["O", 0.672, 0.1859, 0.8647], ["O", 0.9572, 0.009, 0.8282], ["O", 0.4015, 0.4133, 0.519], ["O", 0.0432, 0.0028, 0.5411], ["O", 0.9968, 0.9216, 0.6959], ["O", 0.8832, 0.8775, 0.5131], ["O", 0.8403, 0.2436, 0.9268], ["O", 0.3771, 0.8744, 0.6327], ["Hf", 0.7705, 0.5185, 0.5613], ["O", 0.9128, 0.2128, 0.8544], ["O", 0.401, 0.5471, 0.8988], ["O", 0.283, 0.7589, 0.8725], ["O", 0.8182, 0.8946, 0.7528], ["O", 0.2076, 0.543, 0.9501], ["O", 0.1065, 0.4598, 0.6314], ["O", 0.4887, 0.5645, 0.79], ["O", 0.887, 0.3, 0.7698], ["Hf", 0.298, 0.1551, 0.8426], ["O", 0.6042, 0.0866, 0.5166], ["Hf", 0.0539, 0.6774, 0.8194], ["O", 0.2808, 0.9788, 0.8565], ["O", 0.3766, 0.7129, 0.7016], ["Hf", 0.9793, 0.9138, 0.7657], ["Hf", 0.6306, 0.8243, 0.8514], ["Hf", 0.1984, 0.3637, 0.6754], ["O", 0.7767, 0.6908, 0.6792], ["O", 0.5703, 0.6355, 0.9723], ["O", 0.2643, 0.5658, 0.584], ["O", 0.5352, 0.9112, 0.8956], ["O", 0.0219, 0.5097, 0.7959], ["O", 0.4625, 0.0597, 0.5877], ["Hf", 0.9372, 0.4141, 0.6436], ["O", 0.9841, 0.0867, 0.7489], ["Hf", 0.5689, 0.1596, 0.8072], ["O", 0.6338, 0.3175, 0.7819], ["O", 0.7813, 0.5313, 0.7678], ["O", 0.8901, 0.5889, 0.9244]]}, "structure_after_r2scan": {"lattice_angstrom": [[11.771, 0.0, 0.0], [0.0, 11.771, 0.0], [0.0, 0.0, 30.117]], "sites_fractional": [["Al", 0.998, 0.956, 0.4877], ["In", 0.2736, 0.2896, 0.492], ["Al", 0.9956, 0.5134, 0.497], ["In", 0.3182, 0.7742, 0.4989], ["Al", 0.4968, 0.014, 0.4858], ["In", 0.7231, 0.1959, 0.4813], ["Al", 0.517, 0.4833, 0.4915], ["In", 0.7604, 0.7605, 0.4891], ["As", 0.1113, 0.3838, 0.4451], ["As", 0.3799, 0.14, 0.4405], ["As", 0.1389, 0.8534, 0.4441], ["As", 0.4046, 0.6237, 0.4435], ["As", 0.619, 0.3588, 0.4383], ["As", 0.9012, 0.1138, 0.4427], ["As", 0.612, 0.875, 0.4411], ["As", 0.8903, 0.6315, 0.4401], ["Al", 0.0045, 0.2549, 0.3931], ["In", 0.2484, 0.9998, 0.3935], ["Al", 0.0068, 0.7515, 0.3918], ["In", 0.2516, 0.5055, 0.3949], ["Al", 0.4979, 0.2484, 0.3891], ["In", 0.7523, 0.9989, 0.3917], ["Al", 0.5026, 0.7498, 0.3909], ["In", 0.7543, 0.501, 0.3935], ["As", 0.1142, 0.125, 0.342], ["As", 0.3858, 0.375, 0.342], ["As", 0.1142, 0.625, 0.342], ["As", 0.3858, 0.875, 0.342], ["As", 0.6142, 0.125, 0.342], ["As", 0.8858, 0.375, 0.342], ["As", 0.6142, 0.625, 0.342], ["As", 0.8858, 0.875, 0.342], ["Al", 0.0, 0.0, 0.2931], ["In", 0.25, 0.25, 0.2931], ["Al", 0.0, 0.5, 0.2931], ["In", 0.25, 0.75, 0.2931], ["Al", 0.5, 0.0, 0.2931], ["In", 0.75, 0.25, 0.2931], ["Al", 0.5, 0.5, 0.2931], ["In", 0.75, 0.75, 0.2931], ["As", 0.1142, 0.375, 0.2443], ["As", 0.3858, 0.125, 0.2443], ["As", 0.1142, 0.875, 0.2443], ["As", 0.3858, 0.625, 0.2443], ["As", 0.6142, 0.375, 0.2443], ["As", 0.8858, 0.125, 0.2443], ["As", 0.6142, 0.875, 0.2443], ["As", 0.8858, 0.625, 0.2443], ["Al", 0.0, 0.25, 0.1954], ["In", 0.25, 0.0, 0.1954], ["Al", 0.0, 0.75, 0.1954], ["In", 0.25, 0.5, 0.1954], ["Al", 0.5, 0.25, 0.1954], ["In", 0.75, 0.0, 0.1954], ["Al", 0.5, 0.75, 0.1954], ["In", 0.75, 0.5, 0.1954], ["As", 0.1142, 0.125, 0.1466], ["As", 0.3858, 0.375, 0.1466], ["As", 0.1142, 0.625, 0.1466], ["As", 0.3858, 0.875, 0.1466], ["As", 0.6142, 0.125, 0.1466], ["As", 0.8858, 0.375, 0.1466], ["As", 0.6142, 0.625, 0.1466], ["As", 0.8858, 0.875, 0.1466], ["Al", 0.9952, 0.0055, 0.0968], ["In", 0.2603, 0.24, 0.0986], ["Al", 0.9948, 0.504, 0.0989], ["In", 0.2384, 0.7615, 0.0969], ["Al", 0.4972, 0.0025, 0.0918], ["In", 0.746, 0.2502, 0.0945], ["Al", 0.5011, 0.4991, 0.099], ["In", 0.7398, 0.7569, 0.0956], ["As", 0.1241, 0.3802, 0.0577], ["As", 0.3815, 0.1296, 0.0389], ["As", 0.1038, 0.8859, 0.0448], ["As", 0.3851, 0.6308, 0.0549], ["As", 0.5983, 0.3728, 0.0461], ["As", 0.8838, 0.1248, 0.0439], ["As", 0.6046, 0.8727, 0.0386], ["As", 0.8734, 0.621, 0.0481], ["Al", 0.0233, 0.2588, 0.007], ["In", 0.2175, 0.0286, 0.9896], ["Al", 0.9771, 0.7568, 0.0007], ["In", 0.2787, 0.4806, 0.0102], ["Al", 0.4764, 0.2807, 0.9859], ["In", 0.779, 0.9657, 0.9926], ["Al", 0.4784, 0.7263, 0.9935], ["In", 0.7139, 0.5208, 0.0005], ["O", 0.2065, 0.9135, 0.9314], ["O", 0.6279, 0.9737, 0.8104], ["O", 0.2563, 0.3077, 0.7367], ["O", 0.1041, 0.1688, 0.9712], ["Al", 0.6262, 0.0343, 0.5726], ["O", 0.503, 0.3333, 0.6011], ["O", 0.9759, 0.0375, 0.9132], ["Hf", 0.9279, 0.9202, 0.5755], ["O", 0.1177, 0.8524, 0.8133], ["O", 0.413, 0.7534, 0.7867], ["O", 0.528, 0.6836, 0.8565], ["O", 0.4184, 0.1955, 0.7873], ["Al", 0.4331, 0.9028, 0.5777], ["O", 0.9208, 0.5378, 0.6021], ["O", 0.3764, 0.7586, 0.5637], ["Hf", 0.3689, 0.6693, 0.6233], ["Hf", 0.5238, 0.6825, 0.7393], ["Hf", 0.3441, 0.4038, 0.5826], ["O", 0.3726, 0.7668, 0.9544], ["O", 0.1369, 0.1345, 0.8687], ["O", 0.7566, 0.7, 0.5594], ["Hf", 0.9248, 0.7774, 0.6685], ["Hf", 0.099, 0.9586, 0.8728], ["O", 0.8232, 0.4179, 0.6889], ["O", 0.5547, 0.8536, 0.709], ["O", 0.2978, 0.4566, 0.8322], ["Hf", 0.1646, 0.6739, 0.7111], ["O", 0.4067, 0.9309, 0.5177], ["Hf", 0.7344, 0.3306, 0.8931], ["Hf", 0.0266, 0.173, 0.8005], ["O", 0.1927, 0.0904, 0.6914], ["Hf", 0.7471, 0.2574, 0.7224], ["O", 0.0292, 0.7351, 0.7515], ["Hf", 0.0426, 0.5059, 0.9363], ["O", 0.0484, 0.2727, 0.6735], ["O", 0.2216, 0.6306, 0.7871], ["O", 0.4168, 0.03, 0.9426], ["Hf", 0.5617, 0.0854, 0.9141], ["O", 0.0741, 0.6736, 0.971], ["O", 0.6046, 0.2988, 0.6821], ["O", 0.645, 0.7653, 0.7806], ["Hf", 0.287, 0.8627, 0.7936], ["Hf", 0.0906, 0.6111, 0.6007], ["O", 0.1886, 0.5024, 0.7149], ["Al", 0.7639, 0.55, 0.7072], ["Hf", 0.8186, 0.1463, 0.6161], ["Hf", 0.6439, 0.4609, 0.8007], ["O", 0.3306, 0.2603, 0.8863], ["O", 0.7845, 0.0317, 0.5667], ["O", 0.2381, 0.2951, 0.5575], ["O", 0.5682, 0.2364, 0.9438], ["Al", 0.8943, 0.4276, 0.7926], ["O", 0.792, 0.8907, 0.8699], ["Hf", 0.8346, 0.0606, 0.8792], ["Hf", 0.3791, 0.8926, 0.9071], ["O", 0.0209, 0.6378, 0.674], ["Hf", 0.0292, 0.0914, 0.6818], ["O", 0.6716, 0.1043, 0.7455], ["O", 0.999, 0.7784, 0.6057], ["O", 0.9044, 0.706, 0.8353], ["O", 0.6113, 0.5439, 0.709], ["O", 0.4267, 0.0793, 0.6864], ["O", 0.3763, 0.9794, 0.76], ["O", 0.6475, 0.131, 0.6189], ["O", 0.1997, 0.1062, 0.7869], ["Hf", 0.5642, 0.4474, 0.6492], ["Hf", 0.0236, 0.2246, 0.9118], ["O", 0.8751, 0.8232, 0.9665], ["O", 0.0689, 0.5951, 0.5349], ["O", 0.0473, 0.8023, 0.8955], ["O", 0.697, 0.4783, 0.6131], ["O", 0.5958, 0.4336, 0.8626], ["Hf", 0.4805, 0.1798, 0.6349], ["O", 0.3235, 0.2769, 0.6429], ["Hf", 0.6726, 0.9243, 0.7492], ["O", 0.4759, 0.1011, 0.8569], ["O", 0.9866, 0.3633, 0.9676], ["O", 0.3682, 0.3707, 0.9668], ["Hf", 0.1905, 0.4406, 0.7799], ["O", 0.8413, 0.1619, 0.6821], ["Hf", 0.5819, 0.5739, 0.9059], ["O", 0.5926, 0.8845, 0.5822], ["O", 0.9634, 0.0516, 0.621], ["O", 0.2366, 0.8355, 0.7294], ["Hf", 0.6794, 0.7581, 0.614], ["Hf", 0.8738, 0.7434, 0.8993], ["Hf", 0.3777, 0.617, 0.8322], ["O", 0.7206, 0.0341, 0.9326], ["O", 0.1096, 0.3141, 0.8055], ["O", 0.6981, 0.4569, 0.9362], ["O", 0.6318, 0.5311, 0.5207], ["O", 0.8032, 0.4136, 0.8403], ["O", 0.709, 0.6926, 0.893], ["Hf", 0.3104, 0.1392, 0.7352], ["Hf", 0.3864, 0.8929, 0.6962], ["O", 0.1156, 0.373, 0.8996], ["Hf", 0.1899, 0.7169, 0.9229], ["O", 0.2086, 0.6962, 0.6464], ["O", 0.5473, 0.6641, 0.6281], ["O", 0.8699, 0.2952, 0.5978], ["O", 0.8065, 0.8673, 0.6315], ["Hf", 0.2909, 0.4141, 0.9006], ["O", 0.8737, 0.4466, 0.5157], ["O", 0.3998, 0.4983, 0.6434], ["O", 0.121, 0.6029, 0.8792], ["O", 0.6824, 0.1735, 0.8616], ["O", 0.9661, 0.9994, 0.8258], ["O", 0.4056, 0.4142, 0.5179], ["O", 0.0477, 0.9908, 0.5396], ["O", 0.0143, 0.9114, 0.6941], ["O", 0.8858, 0.872, 0.51], ["O", 0.8478, 0.2331, 0.9238], ["O", 0.3825, 0.8692, 0.6326], ["Hf", 0.7722, 0.5246, 0.5578], ["O", 0.926, 0.2019, 0.8523], ["O", 0.4099, 0.5432, 0.8962], ["O", 0.2977, 0.7552, 0.8668], ["O", 0.8305, 0.8807, 0.744], ["O", 0.2192, 0.538, 0.948], ["O", 0.1106, 0.4504, 0.6298], ["O", 0.4992, 0.55, 0.7858], ["O", 0.8869, 0.2911, 0.7661], ["Hf", 0.3102, 0.145, 0.8409], ["O", 0.6056, 0.0861, 0.5155], ["Hf", 0.0576, 0.6702, 0.8182], ["O", 0.2883, 0.9706, 0.8528], ["O", 0.393, 0.7051, 0.6976], ["Hf", 0.9882, 0.9052, 0.7634], ["Hf", 0.6426, 0.8147, 0.8482], ["Hf", 0.1993, 0.3543, 0.675], ["O", 0.7797, 0.678, 0.6767], ["O", 0.5754, 0.6297, 0.9707], ["O", 0.2688, 0.5622, 0.5823], ["O", 0.5434, 0.901, 0.891], ["O", 0.0224, 0.5101, 0.793], ["O", 0.4657, 0.0578, 0.5882], ["Hf", 0.9407, 0.4006, 0.6395], ["O", 0.9901, 0.0776, 0.7464], ["Hf", 0.579, 0.1465, 0.8042], ["O", 0.6388, 0.3055, 0.779], ["O", 0.7856, 0.5167, 0.7655], ["O", 0.9043, 0.5853, 0.9214]]}, "definitions": "The barrier for holes is the channel's valence edge less the insulator's, and that for electrons is the insulator's conduction edge less the channel's. By our own rule, the glass's valence edge passes over one filled level for every 20 anions, which in oxides usually puts it 0.2 to 0.7 eV under the highest, and with nitrogen can put it further. Its conduction edge passes over up to as many empty levels that are spread over fewer than ten atoms.", "run_times": ["r²SCAN and HSE06 on the channel's crystal in our DFT code (8 atoms): 322 s on 16 vCPUs (Intel Xeon).", "melt, quench and vibrations of the glass with PET-MAD, 6 runs (103 atoms): 2,058 to 2,235 s each on 4 vCPUs (AMD EPYC).", "r²SCAN relaxation of the glass in our DFT code, 6 runs (103 atoms): 117 to 565 s each on 16 vCPUs (AMD EPYC, Intel Xeon).", "levels of the glass in our DFT code, once with HSE06 and twice with dielectric-dependent PBE0, 6 runs (103 atoms): 446 to 1,844 s each on 16 vCPUs (AMD EPYC, Intel Xeon).", "melt and quench of the insulator on the channel with PET-MAD, 10 runs (230 atoms): 615 to 1,079 s each on 16 vCPUs (AMD EPYC, Intel Xeon).", "r²SCAN relaxation of the stack in our DFT code, 10 runs (230 atoms): 261 to 886 s each on 16 vCPUs (AMD EPYC, Intel Xeon)."]}